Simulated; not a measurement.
{"formula": "Ba2Ca3Al5Sn", "space_group": "P-6m2", "property": "relaxed structure and formation energy", "method": {"name": "r²SCAN", "program": "dft", "known_error": "On alloys and other crystals with few anions or none in our tests, it missed measured formation enthalpies by 0.05 eV per atom and volumes by 1.5% on average. Its competing phases and elements may have used any of our builds. Put on one zero, their energies agreed within 0.13 meV per atom in nine of ten, but about one magnetic run in fifty ended in another state."}, "notes": ["A learned potential took the relaxation's first steps, and DFT finished it. No distortion of lower symmetry was looked for, except any that an order of spins or orbitals brings, so the crystal may be unstable against one.", "The values with spin–orbit coupling rest on a further run, with no atom moved. All the others leave it out.", "The hull is built from a list of measured and predicted phases of these elements, in the same method. Most of those were relaxed by a learned potential and then loosely by DFT, which in a few left the potential's cell as it was.", "The states at the Fermi level are averaged over about 0.1 eV.", "A label such as Ca1 counts that element's sites, in the structure's order.", "The formation energy is relative to bcc Ba, fcc Ca, fcc Al and grey Sn.", "Our list of phases has no other structure of this formula, so none was compared.", "r²SCAN puts grey tin, the reference for Sn, about 0.1 eV per atom too far below white tin, the metal (against the real difference in Mehl et al., arXiv:2010.07168). So a metal's formation energy can be about 0.1 eV too high for each Sn atom, as our fit to measured intermetallics also finds, with a wide scatter. That changes its energy above the hull only where elemental Sn is a competing phase."], "values": {"formation_energy_eV_per_atom": -0.447, "energy_above_hull_meV_per_atom": 25, "cohesive_energy_eV_per_atom": 3.31, "band_gap_eV": 0.0, "states_at_fermi_level_per_eV_per_atom": 0.26, "unenhanced_sommerfeld_coefficient_mJ_per_K2_per_mol_of_atoms": 0.62, "density_g_per_cm3": 3.49, "volume_Å3_per_atom": 28.05, "magnetic_order": "none", "formation_energy_with_spin_orbit_eV_per_atom": -0.447, "band_gap_with_spin_orbit_eV": 0.0, "states_at_fermi_level_with_spin_orbit_per_eV_per_atom": 0.26, "dimensions_of_bonding": 3, "is_polar": false, "nearest_neighbours_Å": {"Al–Al": 2.69, "Ca–Al": 3.32, "Ca–Sn": 3.32, "Ba–Al": 3.55}, "neighbours": {"Ba": "6 Al (3 at 3.55 and 3 at 3.67 Å), 6 Ca (3 at 3.66 and 3 at 3.92 Å), 3 Sn at 3.92 Å and 1 Ba at 4.15 Å", "Ca1": "3 Sn at 3.32 Å, 2 Al at 3.32 Å and 6 Ba at 3.92 Å", "Ca2": "9 Al (3 at 3.33 and 6 at 3.37 Å), 1 Ca at 3.52 Å, 1 Sn at 3.62 Å and 3 Ba at 3.66 Å", "Al1": "3 Al at 2.69 Å, 4 Ca (1 at 3.32 and 3 at 3.33 Å) and 3 Ba at 3.55 Å", "Al2": "6 Al (2 at 2.69, 2 at 2.77 and 2 at 2.98 Å), 4 Ca at 3.37 Å and 2 Ba at 3.67 Å [icosahedron]", "Sn": "5 Ca (3 at 3.32 and 2 at 3.62 Å) and 6 Ba at 3.92 Å"}, "lowest_mixture_of_other_formulas": [{"formula": "CaAl2", "space_group": "Fd-3m", "share_of_atoms": 0.455, "formation_energy_eV_per_atom": -0.363, "structure_is_from": "the Materials Project"}, {"formula": "BaCaSn", "space_group": "Pnma", "share_of_atoms": 0.273, "formation_energy_eV_per_atom": -0.826, "structure_is_from": "the Materials Project"}, {"formula": "Ba4Al5", "space_group": "P6_3/mmc", "share_of_atoms": 0.204, "formation_energy_eV_per_atom": -0.292, "structure_is_from": "the Materials Project"}, {"formula": "Ca4Al5", "space_group": "P6_3/mmc", "share_of_atoms": 0.068, "formation_energy_eV_per_atom": -0.315, "structure_is_by_analogy": true}], "energy_above_that_mixture_meV_per_atom": 25}, "structure": {"cell": {"a": 5.752, "c": 10.769}, "sites": [["Ba", "2g", 0, 0, 0.1928], ["Ca", "1c", "1/3", "2/3", 0], ["Ca", "2i", "2/3", "1/3", 0.3364], ["Al", "2h", "1/3", "2/3", 0.3086], ["Al", "3k", 0.1604, 0.8396, 0.5], ["Sn", "1e", "2/3", "1/3", 0]], "relaxed_in": "r²SCAN", "before_relaxation": {"source": "a calculated one from the Open Quantum Materials Database", "space_group": "P-6m2", "cell": {"a": 5.776, "c": 10.723}, "sites": [["Ba", "2g", 0, 0, 0.194], ["Ca", "1c", "1/3", "2/3", 0], ["Ca", "2i", "2/3", "1/3", 0.3354], ["Al", "2h", "1/3", "2/3", 0.3067], ["Al", "3k", 0.1601, 0.8399, 0.5], ["Sn", "1e", "2/3", "1/3", 0]]}}, "notes_on_the_results": {"notes": ["No moments survive from a start with parallel spins."]}, "run_times": {"relaxation_and_ground_state": ["The learned potential PET-MAD, first guess at the structure, which DFT may not use (11 atoms): 15 s on 4 vCPUs (AMD EPYC).", "r²SCAN single point, 4 runs (11 atoms): from 13 s (144 k-points, light settings) to 24 s (405 k-points) on 4 vCPUs (AMD EPYC), summing to 80 s.", "r²SCAN relaxation (11 atoms, 196 k-points, 4 steps): 11 s on 16 vCPUs (AMD EPYC).", "r²SCAN single point with band energies (11 atoms, 196 k-points, bands at 76 k-points): 15 s on 16 vCPUs (AMD EPYC).", "r²SCAN single point with density of states (11 atoms, 75 k-points, 600-point k-mesh for the density of states): 27 s on 4 vCPUs (AMD EPYC).", "r²SCAN+SOC single point with density of states (11 atoms, 75 k-points, 600-point k-mesh for the density of states): 18 s on 16 vCPUs (AMD EPYC).", "Together these used 20 vCPU-minutes."]}}